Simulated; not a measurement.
{"formula": "Na3SbSe3", "space_group": "P2_13", "property": "vacancy", "of": {"defect": "Sb vacancy", "charge": 0}, "method": {"name": "r²SCAN+rVV10 supercell, relaxed in a fixed cell", "program": "dft", "known_error": "In 25 pure metals the vacancy's energy was 0.3 eV from the measured one on average and up to 1.1 eV off, and five vacancies other than O's in compounds with a gap were 0.2 to 1.1 eV too low; no alloy or metallic compound was checked, and of magnetic compounds only two oxides, whose O vacancies were 0.3 and 0.9 eV too high."}, "notes": ["It is in a supercell of 84 atoms that repeats every 12.6 Å.", "In the compound the chemical potential of Sb is at most its element's, and wherever it is lower, the vacancy costs less by as much.", "Only the neutral defect was calculated, though in a crystal with a gap a charged one may cost less.", "The values leave out spin–orbit coupling.", "The remaining notes are on the crystal's structure and ground state.", "The gap in r²SCAN+rVV10 is typically 20 to 30% too narrow, by our tests."], "structure": {"cell": {"a": 8.923}, "sites": [["Na", "4a", 0.0822, 0.0822, 0.0822], ["Na", "4a", 0.3137, 0.3137, 0.3137], ["Na", "4a", 0.8231, 0.8231, 0.8231], ["Sb", "4a", 0.5364, 0.5364, 0.5364], ["Se", "12b", 0.0015, 0.7396, 0.1138]], "relaxed_in": "r²SCAN+rVV10", "starting_structure": "a calculated one from the Materials Project"}, "values": {"formation_energy_with_its_atom_put_in_its_element_eV": 2.2, "the_same_with_no_atom_moved_eV": 3.78, "element_as": "rhombohedral Sb (space group R-3m)", "change_of_net_moment_muB": 1.0}, "ground_state": {"method": "r²SCAN+rVV10", "program": "dft", "energy_above_hull_meV_per_atom": 0, "magnetic_order": "none"}, "notes_on_the_results": {"notes": ["Relaxing moves the nearest atoms: 3 Se by between 0.76 Å inwards and 0.67 Å outwards. The distances that shorten by 0.4 Å or more, to under 3.6 Å, are 1 Se–Se from 3.94 to 2.44 Å, 1 Na–Se from 5.03 to 2.91 Å, 1 Sb–Se from 3.72 to 2.75 Å and 1 Na–Se from 5.92 to 3.21 Å. One further Na atom moves by 2.2 Å.", "The crystal's gap in r²SCAN+rVV10 is 2.33 eV, and the vacancy leaves 1.0 electrons in it, about 0.3 eV above the valence band, and 1.0 empty states in it, about 1.0 eV above the valence band. Further empty levels lie down to about 0.3 eV under the conduction band.", "A learned potential (PET-OMat) gave DFT its first guess. It also pushed the atoms around this vacancy to look for other minima, and the lowest that it reached in that way led DFT to the form that counts. Such a search can miss a still lower one. Two further starting structures for DFT had a new bond between two of the vacancy's anions, or one anion moved into the empty site. Those gave no clearly lower form. Also relaxed: the same site from a starting structure with an anion in the empty site, 0.15 eV higher (its largest move is Se's 1.76 Å, its shortest new contact is Se–Se at 2.39 Å and its highest filled level lies about 0.6 eV above the valence band); the same site from the undistorted crystal, 0.96 eV higher (its largest move is Se's 0.55 Å and its shortest new contact is Sb–Se at 2.87 Å); the same site from its first guess, 1.11 eV higher (its largest move is Se's 0.48 Å and its shortest new contact is Se–Se at 3.12 Å)."]}, "run_times": {"this_property": ["The learned potential PET-OMat, relaxations of a supercell with a vacancy (83 atoms, 1 defect position): 49 s on 16 vCPUs (AMD EPYC).", "r²SCAN+rVV10 relaxation in a fixed cell, 12 runs (3 k-points): from 47 s (83 atoms, 6 steps) to 1.7 min (83 atoms, spin-polarised, 5 steps) on 16 vCPUs (AMD EPYC), summing to 15 min.", "r²SCAN+rVV10 single point, 14 runs (83 atoms, spin-polarised): from 43 s (3 k-points) to 1.9 min (9 k-points) on 16 vCPUs (AMD EPYC), summing to 12 min.", "r²SCAN+rVV10 single point (28 atoms, 9 k-points): 24 s on 4 vCPUs (AMD EPYC).", "Together these used 7.5 vCPU-hours.", "Its runs, timed or not, include those on the perfect crystal, but not any shared ones behind its element's energy."]}}